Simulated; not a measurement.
{"material": "amorphous Si₆₀Mg₄₀ oxide", "nominal_atomic_percent": {"Mg": 15.38, "O": 61.54, "Si": 23.08}, "how_its_cells_were_made": "The learned potential PET-MAD-S 1.6 cooled 6 melts of about 100 atoms (starting temperature 3600 to 4300 K) at 80 to 94 K/ps, with its pressure corrected to DFT's, to 45% of their starting temperature, and then to 300 K in a few ps. VASP, in r²SCAN+rVV10 without spin, then relaxed each glass's atoms and volume at 0 K. Springs kept the hot anions from pairing. So fast a quench leaves more disorder than a real glass has, and the composition may really crystallise or unmix.", "cell": "Number 1 of 6. One cell's values scatter about the glass's.", "atoms_in_the_cell": {"Mg": 15, "O": 61, "Si": 23}, "structure": {"method": "A learned potential's quench, last relaxed in r²SCAN+rVV10 by our DFT code.", "cubic_cell_side_angstrom": 10.718, "positions_angstrom": {"Mg": [[1.38, 7.51, 5.44], [6.19, 6.74, 1.75], [10.18, 8.59, 7.58], [5.07, 0.25, 2.92], [4.14, 7.66, 3.52], [9.2, 1.9, 10.67], [10.38, 9.75, 0.8], [7.28, 7.86, 9.3], [5.2, 1.92, 0.26], [3.5, 4.7, 5.72], [5.4, 0.04, 7.81], [7.96, 1.13, 4.88], [8.11, 3.93, 1.61], [6.14, 4.45, 5.76], [7.37, 2.33, 7.76]], "O": [[10.27, 6.62, 1.2], [5.64, 3.17, 7.12], [0.63, 6.08, 9.58], [9.43, 3.88, 0.04], [7.12, 0.51, 3.17], [2.7, 2.76, 6.06], [4.84, 3.87, 4.42], [10.16, 4.58, 5.26], [1.66, 0.49, 5.31], [1.66, 10.33, 1.03], [6.07, 9.52, 9.17], [3.77, 9.44, 2.63], [1.66, 4.63, 7.53], [9.03, 1.61, 8.73], [4.0, 1.32, 4.31], [8.41, 3.63, 3.41], [1.09, 2.39, 1.15], [6.05, 0.01, 0.93], [5.72, 8.6, 6.53], [3.33, 1.35, 0.14], [4.09, 4.76, 8.0], [4.22, 6.44, 1.96], [0.66, 2.29, 7.71], [8.79, 6.35, 9.78], [4.02, 9.27, 0.07], [2.77, 3.23, 3.01], [0.5, 0.92, 9.95], [7.91, 3.1, 5.88], [9.84, 4.65, 8.11], [0.39, 6.9, 7.12], [0.43, 4.23, 2.91], [7.13, 0.01, 6.44], [7.41, 2.2, 0.93], [7.92, 8.35, 5.13], [2.17, 7.76, 1.22], [0.13, 6.72, 3.81], [5.05, 2.17, 2.23], [7.7, 5.59, 5.09], [9.77, 0.75, 5.16], [10.23, 8.53, 9.92], [3.43, 6.33, 10.13], [2.13, 4.96, 1.12], [0.01, 10.56, 7.5], [7.47, 4.19, 9.08], [6.04, 7.28, 3.64], [0.2, 9.01, 5.65], [3.83, 7.41, 7.84], [3.35, 7.99, 5.28], [5.86, 6.23, 9.23], [8.86, 0.21, 0.95], [10.18, 8.93, 2.48], [3.15, 2.58, 8.58], [6.82, 5.16, 0.8], [8.19, 8.5, 7.67], [5.09, 3.78, 10.03], [3.85, 0.37, 6.8], [8.41, 6.89, 2.93], [6.52, 8.16, 0.5], [5.62, 1.67, 8.97], [1.95, 5.51, 4.89], [4.99, 6.07, 5.92]], "Si": [[4.49, 7.54, 6.34], [0.54, 5.17, 4.22], [4.24, 2.77, 3.45], [5.64, 9.41, 10.7], [9.95, 7.4, 2.61], [0.47, 5.59, 8.01], [2.92, 9.23, 1.27], [3.08, 1.13, 5.68], [7.47, 0.7, 1.6], [1.81, 1.15, 0.33], [1.63, 3.69, 1.99], [2.04, 3.06, 7.54], [8.98, 4.71, 9.47], [7.49, 7.05, 4.28], [8.63, 4.16, 4.87], [7.3, 9.1, 6.45], [6.3, 4.84, 10.05], [10.25, 6.99, 10.36], [4.22, 6.16, 8.77], [2.98, 6.33, 0.95], [10.55, 1.15, 8.44], [0.21, 10.6, 5.73], [4.73, 3.08, 8.47]]}}, "density": {"method": "The volume that VASP's r²SCAN+rVV10 gave after the learned potential's quench.", "known_error": "It was 4% from the measured density (root mean square) in 45 oxide glasses and dense films.", "g_per_cm3": 2.68}, "thermal_conductivity": {"method": "Calculated by the harmonic theory of Allen and Feldman, in r²SCAN+rVV10 without spin, by our plane-wave PAW DFT code. That relaxed the cell's atoms again at its volume, to 0.003 eV/Å, and found its force constants by perturbation theory, at 500 eV and Γ. They were interpolated to 4×4×4 wavevectors, with the long-ranged forces of the Born charges. A mode's diffusivity sums its couplings to the others by the heat flux, and we gave that sum's delta function a Gaussian's standard deviation of 1.4 meV, which is four spacings of the lower half of the modes. The modes have Bose–Einstein statistics, and the structure is frozen at every temperature. Anharmonicity, the long free paths of sound waves, any electrons' heat and a film's interfaces are left out.", "known_error": "It usually reads low, and it failed its check on films. For about 55 bulk oxide glasses at room temperature, it gave a median 0.8 of the measured value, and 0.65 to 1.1 for eight in ten. About a quarter of those were measured as diffusivities, which we multiplied by our own heat capacities. For 19 oxide and nitride films the median was 0.8 too, but that range was 0.5 to 1.6, and it predicted the changes between one laboratory's films no better than assuming none. In–Zn and In–Ga–Zn oxides read 0.45 to 0.75, and no oxide of Hf or Zr could be checked. Other temperatures are nearly unchecked, and the cold values can be much lower still, as Si₃N₄'s was at 100 K.", "at_300_k_w_per_m_k": 1.03, "along_x_y_and_z_at_300_k_w_per_m_k": [1.04, 1.01, 1.03], "by_temperature_w_per_m_k": {"100 K": 0.478, "150 K": 0.695, "200 K": 0.845, "250 K": 0.951, "300 K": 1.03, "400 K": 1.13, "500 K": 1.19, "600 K": 1.23}}, "dielectric_response": {"method": "Perturbation theory in r²SCAN+rVV10 by our DFT code, on a shifted 2×2×2 mesh, with the ions' part from the harmonic modes at Γ. One soft mode can dominate that part in a cell.", "known_error": "These weren't themselves checked against measurements. In 356 oxide cells both constants were a median 2% above those of a method in VASP, whose static constant erred by about 25% against measured oxides. That one was 1.6 to 1.8 times too high for five of nine films with much La or Zr, and only 0.4 to 0.6 of the four highest measured constants, those of Nb₂O₅, SrTa₂O₆, LaLuO₃ and a bismuth borate.", "electronic_dielectric_constant": 2.48, "static_dielectric_constant": 6.14, "mean_born_charges_e": {"Mg": 2.03, "O": -1.68, "Si": 3.12}}, "run_times": ["r²SCAN+rVV10 relaxation, perturbation theory with a field and Allen–Feldman sums in our DFT code (99 atoms): 493 s on 16 vCPUs (AMD EPYC)."]}